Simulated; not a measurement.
{"material": "amorphous Sn₀.₈Lu₀.₂O₁.₉ on 4H-SiC", "family": "amorphous insulators on GaN and silicon carbide", "design": {"channel": "4H-SiC", "host": "Sn", "guest": "Lu", "share": 0.2, "nitrogen": 0}, "what": "one periodic stack of amorphous Sn₀.₈Lu₀.₂O₁.₉ and 4H-SiC(0001), with two interfaces", "formula": "Lu6Sn24C120H24O69Si120", "method": "Quenched from the melt with the learned potential PET-MAD, and partly relaxed in r²SCAN with the channel's inner planes held. The barriers use this stack's line-up, HSE06 edges for the channel, and dielectric-dependent PBE0 edges for the vibrating glass. The channel is two mirrored halves, whose backs are capped with hydrogen and face each other across a gap.", "check_against_measurements": {"summary": "Barriers for holes were compared with 18 photoemission values from three groups, mostly of simple oxides on GaN. A change of insulator within one group's values was 0.63 eV off, against 1.03 eV for predicting no change, but among the metal oxides alone it was hardly better than predicting no change. Barriers for electrons failed the same check (1.6 eV off, no better than no change), and oxynitrides, the interface's own dipole and the other properties are unchecked.", "properties": {"barrier for holes": {"bar": "missed, with an error in a change of 0.63 eV, where 0.5 was allowed and predicting no change gives 1.03", "least_change_taken_as_resolved": "0.65 eV"}}, "failed": {"barrier for electrons": "an error in a change of 1.63 eV, against a bar of 0.50 and 1.60 for predicting no change"}}, "known_limit": "Against 12 measured cases on GaN and SiC, ten of this method's conduction edges were within about 0.8 eV, as often high as low. MgO's was about 3 eV too low, and that of an oxide of Al and Ti 1.5 eV too high. So a change in the barrier for electrons between insulators was no better than predicting none.", "caveats": ["By our own rule, a cell is partly crystallised if its cations' strongest Bragg peak is over half a perfect crystal's. Glassy ones have 0.15 to 0.4 of it, and some lie between.", "The hybrid's gaps of these glasses can miss those of real films by about 2 eV either way. Silica's is 9.9 eV against a measured 8.9 (Afanas'ev and Stesmans, 2000), and MgO's barriers on GaN are 2.3 eV for holes and 0.1 for electrons, against a measured 1.2 and 2.8 (Supardan and colleagues, 2019)."], "quench_ps": 13.8, "partly_crystallised": false, "strongest_bragg_peak_of_the_cations": 0.443, "barriers_ev": {"electrons": -2.057, "holes": 2.255}, "r2scan_gap_at_one_k_point_ev": 0.976, "largest_force_left_ev_angstrom": 0.81, "structure_from_learned_potential": {"lattice_angstrom": [[9.228, 5.328, 0.0], [-9.228, 5.328, 0.0], [0.0, 0.0, 43.404]], "sites_fractional": [["Si", 0.0024, 0.5085, 0.6318], ["Si", 0.1683, 0.84, 0.6329], ["Si", 0.0047, 0.009, 0.6308], ["Si", 0.1694, 0.3401, 0.6314], ["Si", 0.3369, 0.6735, 0.6316], ["Si", 0.3379, 0.1723, 0.6309], ["Si", 0.502, 0.5052, 0.6323], ["Si", 0.6673, 0.8385, 0.6321], ["Si", 0.5025, 0.0022, 0.6323], ["Si", 0.6684, 0.3394, 0.6311], ["Si", 0.8326, 0.6708, 0.6329], ["Si", 0.8344, 0.1716, 0.6298], ["C", 0.1678, 0.6731, 0.6176], ["C", 0.3354, 0.0029, 0.6175], ["C", 0.1708, 0.1735, 0.6164], ["C", 0.3356, 0.5046, 0.6171], ["C", 0.5028, 0.838, 0.6164], ["C", 0.5029, 0.3389, 0.6168], ["C", 0.6684, 0.6718, 0.6176], ["C", 0.8358, 0.0052, 0.617], ["C", 0.6677, 0.1712, 0.617], ["C", 0.8354, 0.5058, 0.617], ["C", 0.0004, 0.8378, 0.618], ["C", 0.0012, 0.3396, 0.6171], ["Si", 0.1667, 0.668, 0.5739], ["Si", 0.3335, 0.9998, 0.5738], ["Si", 0.1675, 0.168, 0.5733], ["Si", 0.3339, 0.5006, 0.5737], ["Si", 0.5004, 0.834, 0.5735], ["Si", 0.5004, 0.3344, 0.5735], ["Si", 0.6668, 0.6675, 0.574], ["Si", 0.8335, 0.0006, 0.5734], ["Si", 0.6665, 0.1673, 0.5734], ["Si", 0.8337, 0.5012, 0.5736], ["Si", 0.9998, 0.8337, 0.574], ["Si", 0.0002, 0.3346, 0.5734], ["C", 0.1667, 0.5, 0.559], ["C", 0.3333, 0.8333, 0.559], ["C", 0.1667, 1.0, 0.559], ["C", 0.3333, 0.3333, 0.559], ["C", 0.5, 0.6667, 0.559], ["C", 0.5, 0.1667, 0.559], ["C", 0.6667, 0.5, 0.559], ["C", 0.8333, 0.8333, 0.559], ["C", 0.6667, 1.0, 0.559], ["C", 0.8333, 0.3333, 0.559], ["C", 0.0, 0.6667, 0.559], ["C", 0.0, 0.1667, 0.559], ["Si", 0.1667, 0.5, 0.5154], ["Si", 0.3333, 0.8333, 0.5154], ["Si", 0.1667, 1.0, 0.5154], ["Si", 0.3333, 0.3333, 0.5154], ["Si", 0.5, 0.6667, 0.5154], ["Si", 0.5, 0.1667, 0.5154], ["Si", 0.6667, 0.5, 0.5154], ["Si", 0.8333, 0.8333, 0.5154], ["Si", 0.6667, 1.0, 0.5154], ["Si", 0.8333, 0.3333, 0.5154], ["Si", 0.0, 0.6667, 0.5154], ["Si", 0.0, 0.1667, 0.5154], ["C", 0.1667, 0.6667, 0.5008], ["C", 0.3333, 0.0, 0.5008], ["C", 0.1667, 0.1667, 0.5008], ["C", 0.3333, 0.5, 0.5008], ["C", 0.5, 0.8333, 0.5008], ["C", 0.5, 0.3333, 0.5008], ["C", 0.6667, 0.6667, 0.5008], ["C", 0.8333, 0.0, 0.5008], ["C", 0.6667, 0.1667, 0.5008], ["C", 0.8333, 0.5, 0.5008], ["C", 0.0, 0.8333, 0.5008], ["C", 0.0, 0.3333, 0.5008], ["Si", 0.1667, 0.6667, 0.4573], ["Si", 0.3333, 0.0, 0.4573], ["Si", 0.1667, 0.1667, 0.4573], ["Si", 0.3333, 0.5, 0.4573], ["Si", 0.5, 0.8333, 0.4573], ["Si", 0.5, 0.3333, 0.4573], ["Si", 0.6667, 0.6667, 0.4573], ["Si", 0.8333, 0.0, 0.4573], ["Si", 0.6667, 0.1667, 0.4573], ["Si", 0.8333, 0.5, 0.4573], ["Si", 0.0, 0.8333, 0.4573], ["Si", 0.0, 0.3333, 0.4573], ["C", 1.0, 0.5, 0.443], ["C", 0.1667, 0.8333, 0.443], ["C", 0.0, 0.0, 0.443], ["C", 0.1667, 0.3333, 0.443], ["C", 0.3333, 0.6667, 0.443], ["C", 0.3333, 0.1667, 0.443], ["C", 0.5, 0.5, 0.443], ["C", 0.6667, 0.8333, 0.443], ["C", 0.5, 1.0, 0.443], ["C", 0.6667, 0.3333, 0.443], ["C", 0.8333, 0.6667, 0.443], ["C", 0.8333, 0.1667, 0.443], ["Si", 1.0, 0.5, 0.3993], ["Si", 0.1667, 0.8333, 0.3993], ["Si", 0.0, 0.0, 0.3993], ["Si", 0.1667, 0.3333, 0.3993], ["Si", 0.3333, 0.6667, 0.3993], ["Si", 0.3333, 0.1667, 0.3993], ["Si", 0.5, 0.5, 0.3993], ["Si", 0.6667, 0.8333, 0.3993], ["Si", 0.5, 1.0, 0.3993], ["Si", 0.6667, 0.3333, 0.3993], ["Si", 0.8333, 0.6667, 0.3993], ["Si", 0.8333, 0.1667, 0.3993], ["C", 0.1667, 0.6667, 0.3848], ["C", 0.3333, 0.0, 0.3848], ["C", 0.1667, 0.1667, 0.3848], ["C", 0.3333, 0.5, 0.3848], ["C", 0.5, 0.8333, 0.3848], ["C", 0.5, 0.3333, 0.3848], ["C", 0.6667, 0.6667, 0.3848], ["C", 0.8333, 0.0, 0.3848], ["C", 0.6667, 0.1667, 0.3848], ["C", 0.8333, 0.5, 0.3848], ["C", 0.0, 0.8333, 0.3848], ["C", 0.0, 0.3333, 0.3848], ["H", 0.1667, 0.6667, 0.3602], ["H", 0.3333, 0.0, 0.3602], ["H", 0.1667, 0.1667, 0.3602], ["H", 0.3333, 0.5, 0.3602], ["H", 0.5, 0.8333, 0.3602], ["H", 0.5, 0.3333, 0.3602], ["H", 0.6667, 0.6667, 0.3602], ["H", 0.8333, 0.0, 0.3602], ["H", 0.6667, 0.1667, 0.3602], ["H", 0.8333, 0.5, 0.3602], ["H", 0.0, 0.8333, 0.3602], ["H", 0.0, 0.3333, 0.3602], ["Si", 0.9985, 0.4967, 0.0002], ["Si", 0.1625, 0.8281, 0.9996], ["Si", 0.9979, 0.998, 0.0006], ["Si", 0.1653, 0.3304, 0.999], ["Si", 0.3302, 0.6626, 0.9985], ["Si", 0.3298, 0.1632, 0.0002], ["Si", 0.4978, 0.4976, 1.0], ["Si", 0.6641, 0.8336, 0.9993], ["Si", 0.495, 0.998, 0.9982], ["Si", 0.6635, 0.3287, 0.0009], ["Si", 0.829, 0.6641, 0.001], ["Si", 0.832, 0.1646, 0.9994], ["C", 0.1635, 0.6632, 0.0145], ["C", 0.3294, 0.9967, 0.014], ["C", 0.1652, 0.165, 0.0145], ["C", 0.3311, 0.4965, 0.0142], ["C", 0.496, 0.8325, 0.0135], ["C", 0.4978, 0.3298, 0.0146], ["C", 0.6638, 0.6653, 0.0147], ["C", 0.8325, 1.0, 0.0147], ["C", 0.664, 0.163, 0.014], ["C", 0.8309, 0.4968, 0.0145], ["C", 0.9969, 0.8305, 0.0146], ["C", 0.9991, 0.3313, 0.0141], ["Si", 0.1663, 0.666, 0.0577], ["Si", 0.3328, 0.9992, 0.0576], ["Si", 0.1666, 0.1667, 0.0579], ["Si", 0.3329, 0.4995, 0.0575], ["Si", 0.4991, 0.8333, 0.0571], ["Si", 0.4995, 0.3327, 0.058], ["Si", 0.666, 0.6667, 0.0579], ["Si", 0.8331, 0.0002, 0.0578], ["Si", 0.6661, 0.1656, 0.0577], ["Si", 0.833, 0.4995, 0.0581], ["Si", 0.9995, 0.8329, 0.058], ["Si", 0.0002, 0.3332, 0.0577], ["C", 0.1667, 0.5, 0.0724], ["C", 0.3333, 0.8333, 0.0724], ["C", 0.1667, 1.0, 0.0724], ["C", 0.3333, 0.3333, 0.0724], ["C", 0.5, 0.6667, 0.0724], ["C", 0.5, 0.1667, 0.0724], ["C", 0.6667, 0.5, 0.0724], ["C", 0.8333, 0.8333, 0.0724], ["C", 0.6667, 1.0, 0.0724], ["C", 0.8333, 0.3333, 0.0724], ["C", 0.0, 0.6667, 0.0724], ["C", 0.0, 0.1667, 0.0724], ["Si", 0.1667, 0.5, 0.116], ["Si", 0.3333, 0.8333, 0.116], ["Si", 0.1667, 1.0, 0.116], ["Si", 0.3333, 0.3333, 0.116], ["Si", 0.5, 0.6667, 0.116], ["Si", 0.5, 0.1667, 0.116], ["Si", 0.6667, 0.5, 0.116], ["Si", 0.8333, 0.8333, 0.116], ["Si", 0.6667, 1.0, 0.116], ["Si", 0.8333, 0.3333, 0.116], ["Si", 0.0, 0.6667, 0.116], ["Si", 0.0, 0.1667, 0.116], ["C", 0.1667, 0.6667, 0.1305], ["C", 0.3333, 0.0, 0.1305], ["C", 0.1667, 0.1667, 0.1305], ["C", 0.3333, 0.5, 0.1305], ["C", 0.5, 0.8333, 0.1305], ["C", 0.5, 0.3333, 0.1305], ["C", 0.6667, 0.6667, 0.1305], ["C", 0.8333, 0.0, 0.1305], ["C", 0.6667, 0.1667, 0.1305], ["C", 0.8333, 0.5, 0.1305], ["C", 0.0, 0.8333, 0.1305], ["C", 0.0, 0.3333, 0.1305], ["Si", 0.1667, 0.6667, 0.174], ["Si", 0.3333, 0.0, 0.174], ["Si", 0.1667, 0.1667, 0.174], ["Si", 0.3333, 0.5, 0.174], ["Si", 0.5, 0.8333, 0.174], ["Si", 0.5, 0.3333, 0.174], ["Si", 0.6667, 0.6667, 0.174], ["Si", 0.8333, 0.0, 0.174], ["Si", 0.6667, 0.1667, 0.174], ["Si", 0.8333, 0.5, 0.174], ["Si", 0.0, 0.8333, 0.174], ["Si", 0.0, 0.3333, 0.174], ["C", 1.0, 0.5, 0.1884], ["C", 0.1667, 0.8333, 0.1884], ["C", 0.0, 0.0, 0.1884], ["C", 0.1667, 0.3333, 0.1884], ["C", 0.3333, 0.6667, 0.1884], ["C", 0.3333, 0.1667, 0.1884], ["C", 0.5, 0.5, 0.1884], ["C", 0.6667, 0.8333, 0.1884], ["C", 0.5, 1.0, 0.1884], ["C", 0.6667, 0.3333, 0.1884], ["C", 0.8333, 0.6667, 0.1884], ["C", 0.8333, 0.1667, 0.1884], ["Si", 1.0, 0.5, 0.232], ["Si", 0.1667, 0.8333, 0.232], ["Si", 0.0, 0.0, 0.232], ["Si", 0.1667, 0.3333, 0.232], ["Si", 0.3333, 0.6667, 0.232], ["Si", 0.3333, 0.1667, 0.232], ["Si", 0.5, 0.5, 0.232], ["Si", 0.6667, 0.8333, 0.232], ["Si", 0.5, 1.0, 0.232], ["Si", 0.6667, 0.3333, 0.232], ["Si", 0.8333, 0.6667, 0.232], ["Si", 0.8333, 0.1667, 0.232], ["C", 0.1667, 0.6667, 0.2466], ["C", 0.3333, 0.0, 0.2466], ["C", 0.1667, 0.1667, 0.2466], ["C", 0.3333, 0.5, 0.2466], ["C", 0.5, 0.8333, 0.2466], ["C", 0.5, 0.3333, 0.2466], ["C", 0.6667, 0.6667, 0.2466], ["C", 0.8333, 0.0, 0.2466], ["C", 0.6667, 0.1667, 0.2466], ["C", 0.8333, 0.5, 0.2466], ["C", 0.0, 0.8333, 0.2466], ["C", 0.0, 0.3333, 0.2466], ["H", 0.1667, 0.6667, 0.2712], ["H", 0.3333, 0.0, 0.2712], ["H", 0.1667, 0.1667, 0.2712], ["H", 0.3333, 0.5, 0.2712], ["H", 0.5, 0.8333, 0.2712], ["H", 0.5, 0.3333, 0.2712], ["H", 0.6667, 0.6667, 0.2712], ["H", 0.8333, 0.0, 0.2712], ["H", 0.6667, 0.1667, 0.2712], ["H", 0.8333, 0.5, 0.2712], ["H", 0.0, 0.8333, 0.2712], ["H", 0.0, 0.3333, 0.2712], ["O", 0.1665, 0.1035, 0.8472], ["O", 0.6552, 0.1565, 0.9061], ["Sn", 0.5597, 0.6665, 0.8758], ["O", 0.4989, 0.4888, 0.9628], ["Sn", 0.7743, 0.1904, 0.8646], ["O", 0.81, 0.4953, 0.7205], ["O", 0.318, 0.6477, 0.9621], ["O", 0.5124, 0.3155, 0.9096], ["O", 0.3175, 0.3654, 0.8338], ["O", 0.3397, 0.0219, 0.7298], ["O", 0.025, 0.8991, 0.7196], ["O", 0.6767, 0.1721, 0.719], ["Sn", 0.8969, 0.9077, 0.7533], ["O", 0.3473, 0.1755, 0.6682], ["O", 0.0, 0.7, 0.8474], ["Sn", 0.5335, 0.41, 0.8166], ["O", 0.8365, 0.0204, 0.7216], ["Sn", 0.1551, 0.1538, 0.9331], ["O", 0.8278, 0.6626, 0.671], ["Lu", 0.9986, 0.9142, 0.8689], ["O", 0.949, 0.7564, 0.7679], ["O", 0.4802, 0.219, 0.8439], ["O", 0.1554, 0.8204, 0.9622], ["O", 0.1609, 0.319, 0.9611], ["O", 0.273, 0.8957, 0.798], ["O", 0.9905, 0.06, 0.9036], ["O", 0.5606, 0.4865, 0.8602], ["O", 0.1783, 0.1902, 0.7189], ["O", 0.0015, 0.3466, 0.7173], ["Lu", 0.2192, 0.5422, 0.7031], ["O", 0.5129, 0.0044, 0.6695], ["O", 0.6675, 0.6598, 0.9124], ["O", 0.7286, 0.8782, 0.8743], ["O", 0.4899, 0.009, 0.9605], ["O", 0.8558, 0.8312, 0.8281], ["Lu", 0.8182, 0.8778, 0.928], ["O", 0.695, 0.6946, 0.7297], ["O", 0.3361, 0.6773, 0.6681], ["O", 0.2765, 0.0733, 0.9031], ["Sn", 0.7108, 0.906, 0.826], ["Sn", 0.8258, 0.3104, 0.9331], ["O", 0.1586, 0.3451, 0.669], ["Sn", 0.3176, 0.5512, 0.8135], ["Sn", 0.8903, 0.6802, 0.8091], ["O", 0.9902, 0.4907, 0.9615], ["Sn", 0.5301, 0.1951, 0.744], ["O", 0.2581, 0.3282, 0.9048], ["O", 0.7273, 0.491, 0.7993], ["O", 0.6761, 0.3506, 0.6691], ["O", 0.6095, 0.0345, 0.8368], ["Sn", 0.2052, 0.0352, 0.6968], ["O", 0.9663, 0.8028, 0.91], ["Lu", 0.3099, 0.3286, 0.7544], ["O", 0.6611, 0.3245, 0.962], ["O", 0.6739, 0.8492, 0.6694], ["O", 0.8253, 0.3783, 0.8463], ["O", 0.7096, 0.8601, 0.7791], ["O", 0.1593, 0.8487, 0.6711], ["O", 0.3237, 0.1598, 0.9618], ["O", 0.0029, 0.0004, 0.9629], ["O", 0.0232, 0.0313, 0.6685], ["O", 0.3693, 0.5236, 0.731], ["Sn", 0.3526, 0.2649, 0.8737], ["O", 0.8897, 0.1192, 0.8353], ["O", 0.1541, 0.5185, 0.8392], ["Sn", 0.0053, 0.6736, 0.9345], ["O", 0.508, 0.355, 0.7274], ["O", 0.5381, 0.0509, 0.773], ["O", 0.5042, 0.5062, 0.6697], ["O", 0.4985, 0.8402, 0.7293], ["O", 0.3813, 0.6315, 0.8923], ["Sn", 0.0948, 0.1971, 0.8165], ["O", 0.3762, 0.7065, 0.7802], ["Sn", 0.6423, 0.9751, 0.6985], ["Sn", 0.65, 0.5249, 0.7001], ["O", 0.1749, 0.3693, 0.7873], ["O", 0.9463, 0.3225, 0.8953], ["O", 0.4406, 0.2367, 0.7843], ["O", 0.1803, 0.6967, 0.7301], ["Sn", 0.01, 0.5274, 0.8654], ["O", 0.8337, 0.1727, 0.6692], ["O", 0.0458, 0.0767, 0.7785], ["O", 0.5171, 0.7135, 0.8324], ["O", 0.8268, 0.6568, 0.9628], ["Sn", 0.4568, 0.1232, 0.9292], ["O", 0.8229, 0.4894, 0.9157], ["O", 0.0015, 0.5156, 0.6705], ["O", 0.1149, 0.6187, 0.9046], ["Lu", 0.0013, 0.6982, 0.7087], ["Sn", 0.3345, 0.85, 0.7567], ["Sn", 0.646, 0.4916, 0.9343], ["O", 0.6738, 0.8442, 0.963], ["Sn", 0.8325, 0.3472, 0.6963], ["O", 0.4746, 0.521, 0.7863], ["Sn", 0.5329, 0.692, 0.7543], ["Sn", 0.4509, 0.0653, 0.8134], ["O", 0.8347, 0.1708, 0.9617], ["Sn", 0.0079, 0.1785, 0.6971], ["Lu", 0.2357, 0.5131, 0.9243]]}, "structure_after_r2scan": {"lattice_angstrom": [[9.228, 5.328, 0.0], [-9.228, 5.328, 0.0], [0.0, 0.0, 43.404]], "sites_fractional": [["Si", 0.0018, 0.5043, 0.6315], ["Si", 0.1679, 0.8366, 0.6322], ["Si", 0.0038, 0.0048, 0.6308], ["Si", 0.1681, 0.3359, 0.6314], ["Si", 0.336, 0.6699, 0.6318], ["Si", 0.3367, 0.1684, 0.6313], ["Si", 0.5012, 0.5017, 0.6324], ["Si", 0.6662, 0.8345, 0.6319], ["Si", 0.5018, 0.9989, 0.6324], ["Si", 0.6674, 0.3356, 0.631], ["Si", 0.8316, 0.6671, 0.6327], ["Si", 0.8338, 0.1679, 0.6298], ["C", 0.1675, 0.6698, 0.6176], ["C", 0.3352, 0.0004, 0.6175], ["C", 0.1698, 0.17, 0.6167], ["C", 0.3347, 0.5014, 0.6175], ["C", 0.5016, 0.8348, 0.6166], ["C", 0.5017, 0.3355, 0.6172], ["C", 0.6673, 0.6683, 0.6176], ["C", 0.835, 0.0017, 0.6172], ["C", 0.6671, 0.1681, 0.6173], ["C", 0.8347, 0.5025, 0.6171], ["C", 0.9996, 0.8346, 0.618], ["C", 0.0006, 0.3361, 0.6171], ["Si", 0.1667, 0.6674, 0.5738], ["Si", 0.3336, 0.9995, 0.5738], ["Si", 0.1675, 0.1675, 0.5734], ["Si", 0.3339, 0.5001, 0.5738], ["Si", 0.5001, 0.8334, 0.5736], ["Si", 0.5001, 0.3337, 0.5736], ["Si", 0.6666, 0.6669, 0.5739], ["Si", 0.8335, 0.0, 0.5734], ["Si", 0.6664, 0.1667, 0.5735], ["Si", 0.8336, 0.5006, 0.5736], ["Si", 0.9996, 0.8332, 0.5739], ["Si", 0.0, 0.334, 0.5734], ["C", 0.1667, 0.5, 0.559], ["C", 0.3333, 0.8333, 0.559], ["C", 0.1667, 1.0, 0.559], ["C", 0.3333, 0.3333, 0.559], ["C", 0.5, 0.6667, 0.559], ["C", 0.5, 0.1667, 0.559], ["C", 0.6667, 0.5, 0.559], ["C", 0.8333, 0.8333, 0.559], ["C", 0.6667, 1.0, 0.559], ["C", 0.8333, 0.3333, 0.559], ["C", 0.0, 0.6667, 0.559], ["C", 0.0, 0.1667, 0.559], ["Si", 0.1667, 0.5, 0.5154], ["Si", 0.3333, 0.8333, 0.5154], ["Si", 0.1667, 1.0, 0.5154], ["Si", 0.3333, 0.3333, 0.5154], ["Si", 0.5, 0.6667, 0.5154], ["Si", 0.5, 0.1667, 0.5154], ["Si", 0.6667, 0.5, 0.5154], ["Si", 0.8333, 0.8333, 0.5154], ["Si", 0.6667, 1.0, 0.5154], ["Si", 0.8333, 0.3333, 0.5154], ["Si", 0.0, 0.6667, 0.5154], ["Si", 0.0, 0.1667, 0.5154], ["C", 0.1667, 0.6667, 0.5008], ["C", 0.3333, 0.0, 0.5008], ["C", 0.1667, 0.1667, 0.5008], ["C", 0.3333, 0.5, 0.5008], ["C", 0.5, 0.8333, 0.5008], ["C", 0.5, 0.3333, 0.5008], ["C", 0.6667, 0.6667, 0.5008], ["C", 0.8333, 0.0, 0.5008], ["C", 0.6667, 0.1667, 0.5008], ["C", 0.8333, 0.5, 0.5008], ["C", 0.0, 0.8333, 0.5008], ["C", 0.0, 0.3333, 0.5008], ["Si", 0.1667, 0.6667, 0.4573], ["Si", 0.3333, 0.0, 0.4573], ["Si", 0.1667, 0.1667, 0.4573], ["Si", 0.3333, 0.5, 0.4573], ["Si", 0.5, 0.8333, 0.4573], ["Si", 0.5, 0.3333, 0.4573], ["Si", 0.6667, 0.6667, 0.4573], ["Si", 0.8333, 0.0, 0.4573], ["Si", 0.6667, 0.1667, 0.4573], ["Si", 0.8333, 0.5, 0.4573], ["Si", 0.0, 0.8333, 0.4573], ["Si", 0.0, 0.3333, 0.4573], ["C", 1.0, 0.5, 0.443], ["C", 0.1667, 0.8333, 0.443], ["C", 0.0, 0.0, 0.443], ["C", 0.1667, 0.3333, 0.443], ["C", 0.3333, 0.6667, 0.443], ["C", 0.3333, 0.1667, 0.443], ["C", 0.5, 0.5, 0.443], ["C", 0.6667, 0.8333, 0.443], ["C", 0.5, 1.0, 0.443], ["C", 0.6667, 0.3333, 0.443], ["C", 0.8333, 0.6667, 0.443], ["C", 0.8333, 0.1667, 0.443], ["Si", 1.0, 0.5, 0.3993], ["Si", 0.1667, 0.8333, 0.3993], ["Si", 0.0, 0.0, 0.3993], ["Si", 0.1667, 0.3333, 0.3993], ["Si", 0.3333, 0.6667, 0.3993], ["Si", 0.3333, 0.1667, 0.3993], ["Si", 0.5, 0.5, 0.3993], ["Si", 0.6667, 0.8333, 0.3993], ["Si", 0.5, 1.0, 0.3993], ["Si", 0.6667, 0.3333, 0.3993], ["Si", 0.8333, 0.6667, 0.3993], ["Si", 0.8333, 0.1667, 0.3993], ["C", 0.1667, 0.6667, 0.3848], ["C", 0.3333, 0.0, 0.3848], ["C", 0.1667, 0.1667, 0.3848], ["C", 0.3333, 0.5, 0.3848], ["C", 0.5, 0.8333, 0.3848], ["C", 0.5, 0.3333, 0.3848], ["C", 0.6667, 0.6667, 0.3848], ["C", 0.8333, 0.0, 0.3848], ["C", 0.6667, 0.1667, 0.3848], ["C", 0.8333, 0.5, 0.3848], ["C", 0.0, 0.8333, 0.3848], ["C", 0.0, 0.3333, 0.3848], ["H", 0.1667, 0.6667, 0.3602], ["H", 0.3333, 0.0, 0.3602], ["H", 0.1667, 0.1667, 0.3602], ["H", 0.3333, 0.5, 0.3602], ["H", 0.5, 0.8333, 0.3602], ["H", 0.5, 0.3333, 0.3602], ["H", 0.6667, 0.6667, 0.3602], ["H", 0.8333, 0.0, 0.3602], ["H", 0.6667, 0.1667, 0.3602], ["H", 0.8333, 0.5, 0.3602], ["H", 0.0, 0.8333, 0.3602], ["H", 0.0, 0.3333, 0.3602], ["Si", 0.9968, 0.494, 0.0008], ["Si", 0.1611, 0.8257, 0.9996], ["Si", 0.9944, 0.994, 0.0009], ["Si", 0.1631, 0.329, 0.9997], ["Si", 0.329, 0.6613, 0.9986], ["Si", 0.3273, 0.1602, 0.9998], ["Si", 0.4958, 0.4953, 0.9999], ["Si", 0.6629, 0.8303, 0.9989], ["Si", 0.4936, 0.9956, 0.9982], ["Si", 0.6613, 0.3256, 0.0013], ["Si", 0.8273, 0.6614, 0.0011], ["Si", 0.8303, 0.1617, 0.9998], ["C", 0.1626, 0.6614, 0.0144], ["C", 0.328, 0.995, 0.0137], ["C", 0.163, 0.1624, 0.0141], ["C", 0.3299, 0.4952, 0.014], ["C", 0.4957, 0.8306, 0.0131], ["C", 0.4953, 0.3271, 0.0141], ["C", 0.6621, 0.6626, 0.0144], ["C", 0.83, 0.9967, 0.0146], ["C", 0.6626, 0.1607, 0.014], ["C", 0.829, 0.4943, 0.0144], ["C", 0.9955, 0.828, 0.0145], ["C", 0.9971, 0.3288, 0.0143], ["Si", 0.1661, 0.6657, 0.0578], ["Si", 0.3324, 0.9989, 0.0576], ["Si", 0.1663, 0.1662, 0.0579], ["Si", 0.3328, 0.4993, 0.0576], ["Si", 0.4991, 0.833, 0.0571], ["Si", 0.499, 0.332, 0.0579], ["Si", 0.6657, 0.6662, 0.0578], ["Si", 0.8326, 0.9995, 0.0579], ["Si", 0.6658, 0.1651, 0.0578], ["Si", 0.8326, 0.499, 0.0582], ["Si", 0.9991, 0.8323, 0.058], ["Si", 0.9999, 0.3327, 0.058], ["C", 0.1667, 0.5, 0.0724], ["C", 0.3333, 0.8333, 0.0724], ["C", 0.1667, 1.0, 0.0724], ["C", 0.3333, 0.3333, 0.0724], ["C", 0.5, 0.6667, 0.0724], ["C", 0.5, 0.1667, 0.0724], ["C", 0.6667, 0.5, 0.0724], ["C", 0.8333, 0.8333, 0.0724], ["C", 0.6667, 1.0, 0.0724], ["C", 0.8333, 0.3333, 0.0724], ["C", 0.0, 0.6667, 0.0724], ["C", 0.0, 0.1667, 0.0724], ["Si", 0.1667, 0.5, 0.116], ["Si", 0.3333, 0.8333, 0.116], ["Si", 0.1667, 1.0, 0.116], ["Si", 0.3333, 0.3333, 0.116], ["Si", 0.5, 0.6667, 0.116], ["Si", 0.5, 0.1667, 0.116], ["Si", 0.6667, 0.5, 0.116], ["Si", 0.8333, 0.8333, 0.116], ["Si", 0.6667, 1.0, 0.116], ["Si", 0.8333, 0.3333, 0.116], ["Si", 0.0, 0.6667, 0.116], ["Si", 0.0, 0.1667, 0.116], ["C", 0.1667, 0.6667, 0.1305], ["C", 0.3333, 0.0, 0.1305], ["C", 0.1667, 0.1667, 0.1305], ["C", 0.3333, 0.5, 0.1305], ["C", 0.5, 0.8333, 0.1305], ["C", 0.5, 0.3333, 0.1305], ["C", 0.6667, 0.6667, 0.1305], ["C", 0.8333, 0.0, 0.1305], ["C", 0.6667, 0.1667, 0.1305], ["C", 0.8333, 0.5, 0.1305], ["C", 0.0, 0.8333, 0.1305], ["C", 0.0, 0.3333, 0.1305], ["Si", 0.1667, 0.6667, 0.174], ["Si", 0.3333, 0.0, 0.174], ["Si", 0.1667, 0.1667, 0.174], ["Si", 0.3333, 0.5, 0.174], ["Si", 0.5, 0.8333, 0.174], ["Si", 0.5, 0.3333, 0.174], ["Si", 0.6667, 0.6667, 0.174], ["Si", 0.8333, 0.0, 0.174], ["Si", 0.6667, 0.1667, 0.174], ["Si", 0.8333, 0.5, 0.174], ["Si", 0.0, 0.8333, 0.174], ["Si", 0.0, 0.3333, 0.174], ["C", 1.0, 0.5, 0.1884], ["C", 0.1667, 0.8333, 0.1884], ["C", 0.0, 0.0, 0.1884], ["C", 0.1667, 0.3333, 0.1884], ["C", 0.3333, 0.6667, 0.1884], ["C", 0.3333, 0.1667, 0.1884], ["C", 0.5, 0.5, 0.1884], ["C", 0.6667, 0.8333, 0.1884], ["C", 0.5, 1.0, 0.1884], ["C", 0.6667, 0.3333, 0.1884], ["C", 0.8333, 0.6667, 0.1884], ["C", 0.8333, 0.1667, 0.1884], ["Si", 1.0, 0.5, 0.232], ["Si", 0.1667, 0.8333, 0.232], ["Si", 0.0, 0.0, 0.232], ["Si", 0.1667, 0.3333, 0.232], ["Si", 0.3333, 0.6667, 0.232], ["Si", 0.3333, 0.1667, 0.232], ["Si", 0.5, 0.5, 0.232], ["Si", 0.6667, 0.8333, 0.232], ["Si", 0.5, 1.0, 0.232], ["Si", 0.6667, 0.3333, 0.232], ["Si", 0.8333, 0.6667, 0.232], ["Si", 0.8333, 0.1667, 0.232], ["C", 0.1667, 0.6667, 0.2466], ["C", 0.3333, 0.0, 0.2466], ["C", 0.1667, 0.1667, 0.2466], ["C", 0.3333, 0.5, 0.2466], ["C", 0.5, 0.8333, 0.2466], ["C", 0.5, 0.3333, 0.2466], ["C", 0.6667, 0.6667, 0.2466], ["C", 0.8333, 0.0, 0.2466], ["C", 0.6667, 0.1667, 0.2466], ["C", 0.8333, 0.5, 0.2466], ["C", 0.0, 0.8333, 0.2466], ["C", 0.0, 0.3333, 0.2466], ["H", 0.1667, 0.6667, 0.2712], ["H", 0.3333, 0.0, 0.2712], ["H", 0.1667, 0.1667, 0.2712], ["H", 0.3333, 0.5, 0.2712], ["H", 0.5, 0.8333, 0.2712], ["H", 0.5, 0.3333, 0.2712], ["H", 0.6667, 0.6667, 0.2712], ["H", 0.8333, 0.0, 0.2712], ["H", 0.6667, 0.1667, 0.2712], ["H", 0.8333, 0.5, 0.2712], ["H", 0.0, 0.8333, 0.2712], ["H", 0.0, 0.3333, 0.2712], ["O", 0.1741, 0.1123, 0.8452], ["O", 0.6476, 0.1511, 0.9065], ["Sn", 0.57, 0.6475, 0.8727], ["O", 0.4947, 0.484, 0.9624], ["Sn", 0.7622, 0.1864, 0.8651], ["O", 0.8106, 0.4877, 0.72], ["O", 0.317, 0.6483, 0.962], ["O", 0.5097, 0.3124, 0.9084], ["O", 0.4013, 0.4188, 0.8464], ["O", 0.3381, 0.0114, 0.7302], ["O", 0.0238, 0.8808, 0.7206], ["O", 0.6753, 0.1619, 0.7193], ["Sn", 0.8806, 0.8815, 0.752], ["O", 0.343, 0.1671, 0.6687], ["O", 0.0028, 0.6939, 0.8473], ["Sn", 0.5513, 0.4048, 0.8165], ["O", 0.8301, 0.0049, 0.721], ["Sn", 0.1433, 0.1506, 0.9353], ["O", 0.8263, 0.6564, 0.6709], ["Lu", 0.0241, 0.9081, 0.87], ["O", 0.9319, 0.7477, 0.7732], ["O", 0.4857, 0.2165, 0.8444], ["O", 0.1541, 0.8165, 0.962], ["O", 0.1576, 0.319, 0.9614], ["O", 0.2726, 0.8884, 0.7989], ["O", 0.9949, 0.0469, 0.9029], ["O", 0.6808, 0.5709, 0.8464], ["O", 0.1763, 0.1798, 0.719], ["O", 0.9981, 0.3355, 0.7177], ["Lu", 0.2185, 0.5289, 0.7026], ["O", 0.511, 0.9985, 0.6699], ["O", 0.6701, 0.6425, 0.9105], ["O", 0.7243, 0.8657, 0.8746], ["O", 0.4877, 0.0056, 0.9604], ["O", 0.8907, 0.8708, 0.8276], ["Lu", 0.813, 0.8625, 0.9267], ["O", 0.6867, 0.683, 0.7302], ["O", 0.334, 0.6706, 0.6686], ["O", 0.2817, 0.0543, 0.8994], ["Sn", 0.709, 0.8997, 0.8277], ["Sn", 0.8238, 0.3031, 0.9336], ["O", 0.1555, 0.3364, 0.6693], ["Sn", 0.3236, 0.539, 0.817], ["Sn", 0.8587, 0.665, 0.8141], ["O", 0.987, 0.4847, 0.9619], ["Sn", 0.5294, 0.1833, 0.7442], ["O", 0.2504, 0.3124, 0.9055], ["O", 0.7337, 0.4701, 0.7945], ["O", 0.6748, 0.3442, 0.6693], ["O", 0.6011, 0.0267, 0.8383], ["Sn", 0.2016, 0.0241, 0.697], ["O", 0.9676, 0.7901, 0.9103], ["Lu", 0.3089, 0.312, 0.7558], ["O", 0.656, 0.3175, 0.9619], ["O", 0.6701, 0.8402, 0.6693], ["O", 0.8229, 0.3749, 0.8464], ["O", 0.7008, 0.8433, 0.7809], ["O", 0.1597, 0.8424, 0.6706], ["O", 0.3178, 0.154, 0.9605], ["O", 0.995, 0.9931, 0.9628], ["O", 0.0207, 0.0222, 0.669], ["O", 0.3615, 0.5071, 0.7328], ["Sn", 0.3436, 0.2452, 0.8748], ["O", 0.8727, 0.1172, 0.8338], ["O", 0.1547, 0.5051, 0.8405], ["Sn", 0.0062, 0.6627, 0.9354], ["O", 0.5076, 0.3441, 0.7279], ["O", 0.5371, 0.0404, 0.7737], ["O", 0.5036, 0.5008, 0.6701], ["O", 0.4948, 0.8277, 0.7305], ["O", 0.3977, 0.6176, 0.8924], ["Sn", 0.0553, 0.1448, 0.8143], ["O", 0.3621, 0.6842, 0.7813], ["Sn", 0.6354, 0.9615, 0.6986], ["Sn", 0.6492, 0.5148, 0.6998], ["O", 0.1966, 0.3368, 0.7968], ["O", 0.9348, 0.3047, 0.895], ["O", 0.4392, 0.2247, 0.7848], ["O", 0.1789, 0.6848, 0.7302], ["Sn", 0.0097, 0.5202, 0.8653], ["O", 0.8333, 0.1672, 0.6693], ["O", 0.0291, 0.0689, 0.773], ["O", 0.514, 0.7134, 0.8329], ["O", 0.8245, 0.6506, 0.9625], ["Sn", 0.4534, 0.1169, 0.929], ["O", 0.8217, 0.4795, 0.9158], ["O", 0.0009, 0.5073, 0.6705], ["O", 0.1153, 0.6062, 0.9047], ["Lu", 0.0041, 0.6852, 0.7059], ["Sn", 0.3296, 0.8356, 0.7577], ["Sn", 0.6452, 0.4828, 0.9357], ["O", 0.6741, 0.8357, 0.9623], ["Sn", 0.83, 0.3367, 0.6961], ["O", 0.4738, 0.509, 0.788], ["Sn", 0.5247, 0.6774, 0.7561], ["Sn", 0.4498, 0.0587, 0.8136], ["O", 0.8339, 0.1654, 0.9618], ["Sn", 0.004, 0.1671, 0.6975], ["Lu", 0.2476, 0.5119, 0.9247]]}, "definitions": "The barrier for holes is the channel's valence edge less the insulator's, and that for electrons is the insulator's conduction edge less the channel's. By our own rule, the glass's valence edge passes over one filled level for every 20 anions, which in oxides usually puts it 0.2 to 0.7 eV under the highest, and with nitrogen can put it further. Its conduction edge passes over up to as many empty levels that are spread over fewer than ten atoms.", "run_times": ["r²SCAN and HSE06 on the channel's crystal (8 atoms): 8 s on 16 vCPUs (Intel Xeon).", "melt, quench and vibrations of the glass with PET-MAD, 6 runs (116 atoms): 1,547 to 3,059 s each on 4 vCPUs (AMD EPYC).", "r²SCAN relaxation of the glass in the DFT code, 6 runs (116 atoms): 256 to 1,118 s each on 16 vCPUs (AMD EPYC, Intel Xeon).", "levels of the glass in the DFT code, once with HSE06 and twice with dielectric-dependent PBE0, 6 runs (116 atoms): 497 to 1,240 s each on 16 vCPUs (AMD EPYC, Intel Xeon).", "melt and quench of the insulator on the channel with PET-MAD, 10 runs (267 atoms): 672 to 1,689 s each on 16 vCPUs (AMD EPYC, Intel Xeon).", "r²SCAN relaxation of the stack in the DFT code, 10 runs (363 atoms): 259 to 654 s each on 16 vCPUs (AMD EPYC, Intel Xeon)."]}